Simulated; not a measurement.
{"formula": "Zr2CoZn", "space_group": "P4/mmm", "property": "altermagnetism and spin splitting", "method": {"name": "r²SCAN", "program": "dft", "known_error": "Its classing of a given order agreed with a second analysis for all 137 antiferromagnets in our tests, so it is as sure as the calculated order and structure."}, "notes": ["The remaining notes are on the crystal's structure and ground state.", "r²SCAN puts the magnetic metals Cr, Fe and Co too low in energy beside many of their compounds, so one that has been made can seem unstable, most of all where that element is among its competing phases.", "r²SCAN can give a metal moments that are too large, or that the real one lacks, and can choose the wrong order."], "structure": {"cell": {"a": 3.247, "c": 6.634}, "sites": [["Zr", "2g", 0, 0, 0.2401], ["Co", "1c", 0.5, 0.5, 0], ["Zn", "1d", 0.5, 0.5, 0.5]], "relaxed_in": "r²SCAN", "starting_structure": "a calculated one from the Alexandria database"}, "values": {"is_altermagnet": false, "largest_spin_moment_within_a_sphere_μB": 1.62}, "ground_state": {"method": "r²SCAN", "program": "dft", "energy_above_hull_meV_per_atom": 18, "magnetic_order": "antiferromagnetic"}, "notes_on_the_results": {"notes": ["In the calculated order, spins are parallel out to 6.49 Å, and opposed in all of the Co–Co pairs at 6.63 Å and in none at 7.26 Å. The real crystal's pattern can be another.", "It isn't an altermagnet, since a translation takes one spin's atoms to the other's, which makes the two spins' bands the same at every k-point. None of the orders that were searched is one."]}}